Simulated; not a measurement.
{"material": "TaReSi", "space_group": "P-62m (189)", "method": "Plane-wave PAW DFT in our DFT code, on a perfect, fully ordered crystal, which may really be disordered, or stable only at another pressure or temperature. The main method, r²SCAN, relaxed it at 0 K within its space group, and searched its primitive cell for a lower electronic or magnetic state. Its Fermi surface is in r²SCAN, PBEsol, LAK (the meta-GGA of Lebeda, Aschebrock and Kümmel), HSE06 and r²SCAN with spin–orbit coupling, all from that structure and any moments, with no further search. Spin–orbit coupling is left out unless it's named. The interpolated bands were cut into sheets at a row of energies, for a thermal mean at 295 K, and Chambers's formula was summed over the electrons' semiclassical orbits on them, without magnetic breakdown. Except in any section on phonons, the scattering isn't calculated. Every state is assumed to have either the same mean free path λ or the same relaxation time, whose size then cancels from the weak-field Hall coefficient. In r²SCAN with spin–orbit coupling the sheets are the program's coarser ones, since the run with the usual ones failed. The Hall tensors for assumed scattering in r²SCAN with spin–orbit coupling, at 295 K, and any bands' parts of them, come instead from further runs, in which our own code summed the weak-field limit of Chambers's formula over the sheets' triangles, with no orbits. Those sheets were cut at the usual accuracy. In r²SCAN with spin–orbit coupling that sum took a denser row of energies, since its terms change sharply with energy.", "definitions": "The Hall tensor R is that of E = (R B) × J, and is negative for electrons. Its mean is a third of its trace. The Hall density is 1/|eR|, from that mean, and counts the carriers only for a single round pocket. ρλ is the resistivity times an equal path, and its mean is that of the mean conductivity. The Hall mobility is the size of the mean R over the mean resistivity, so in an anisotropic metal it mixes directions. It's left out where the anisotropy is extreme, or puts it above the mobility for every choice of axes. The ballistic conductance is per area of the named plane. x lies along a, y in the plane of a and b, and z at right angles to both.", "tests": "Our tests, as shares of a Hall tensor's largest component (or of 0.5e-10 m³/C, if that is more), for assumed scattering: in the main method, finer meshes and sheets moved about 4,000 metals' tensors at 0 K by a median 0.3%, about one in 100 by over 10%, and the worst by 56%. Our own sum over the triangles stands in for the orbits where the usual sheets failed, where ρλ differs over tenfold between directions, or where the tensors at 0 and 295 K lie very far apart. In PBEsol, VASP with BoltzTraP2 repeated 131 cells of up to 8 atoms within a median 2.5% for equal paths and 5% for equal times, though a tenth were over about 20% off, and the worst 73%. The finer settings moved the mean transverse magnetoresistance at 100 T nm by a median 0.3% of itself and up to 20%, where it's over 0.001%. HSE06's k-mesh is twice as coarse as the others', and neither it nor the phonons' meshes were tested.", "lab_check": "Our Hall coefficients missed their lab check, which was fixed beforehand for equal paths. In 15 nonmagnetic compounds at room temperature, two of them silicides and none an aluminide, the main method's differed from the measured ones by a median 59%, with one sign wrong, and 5 of 14 elements' signs were wrong too. For equal times the compounds' differed by 57%, with no sign wrong. With the phonons' own scattering they differed by 39%, with no sign wrong, in the 14 that gave a value. Most of the measurements are of films or were read off figures, and three doubtful ones were left out. Other studies of three of our worst misses, which we looked for only afterwards, differ from those used by up to tenfold and lie nearer to ours, so these figures may overstate our errors up to twofold.", "series": ["Crystals in P-62m with 3 Re, 1+2 Si and 3 X in the primitive cell: Hall coefficients"], "doubts": ["Some of these results are doubtful; see the notes after them."], "with_the_phonons'_scattering": "Its phonons weren't calculated, so its stability is unchecked too.", "Hall_coefficient_at_295_K_for_assumed_scattering_1e-10_m3_C": {"r²SCAN": {"equal_mean_free_paths": {"field along a": 0.962, "field along c": 0.053, "mean": 0.659}, "equal_relaxation_times": {"field along a": -2.4, "field along c": -2.09, "mean": -2.3}}, "PBEsol": {"equal_mean_free_paths": {"field along a": 1.65, "field along c": -0.079, "mean": 1.07}, "equal_relaxation_times": {"field along a": -1.31, "field along c": -1.74, "mean": -1.45}}, "LAK": {"equal_mean_free_paths": {"field along a": 0.246, "field along c": -0.583, "mean": -0.03}, "equal_relaxation_times": {"field along a": -3.12, "field along c": -3.14, "mean": -3.13}}, "HSE06": {"equal_mean_free_paths": {"field along a": 0.354, "field along c": -1.2, "mean": -0.165}, "equal_relaxation_times": {"field along a": -2.74, "field along c": -1.94, "mean": -2.47}}, "r²SCAN with spin–orbit coupling": {"equal_mean_free_paths": {"field along a": -0.625, "field along c": -0.008, "mean": -0.419}, "equal_relaxation_times": {"field along a": -2.28, "field along c": 0.836, "mean": -1.24}}}, "its_mean_for_equal_paths": {"sign": "The methods disagree on its sign.", "range_across_methods_1e-10_m3_C": 1.49, "as_percent_of_their_mean_size": 320.0, "equal_times_give_the_opposite_sign_in": ["r²SCAN", "PBEsol"]}, "from_that_mean": {"HSE06": {"sign": "as of electrons", "Hall_density_1e22_per_cm3": 37.9, "Hall_density_per_atom": 5.59, "Hall_mobility_for_each_nm_of_path_cm2_V_s": 0.0942}, "r²SCAN with spin–orbit coupling": {"sign": "as of electrons", "Hall_density_1e22_per_cm3": 14.9, "Hall_density_per_atom": 2.2, "Hall_mobility_for_each_nm_of_path_cm2_V_s": 0.232}}, "by_band_in_r²SCAN_for_equal_paths": {"about": "The bands near the Fermi level, upwards in energy, but for those with next to no part. Two that a screw axis sticks together on a face of the zone count as one.", "bands": [{"percent_of_the_conductivity": 42.2, "part_of_the_mean_Hall_coefficient_1e-10_m3_C": 1.29}, {"percent_of_the_conductivity": 36.8, "part_of_the_mean_Hall_coefficient_1e-10_m3_C": 2.4}, {"percent_of_the_conductivity": 20.9, "part_of_the_mean_Hall_coefficient_1e-10_m3_C": -2.99}, {"percent_of_the_conductivity": 0.1, "part_of_the_mean_Hall_coefficient_1e-10_m3_C": -0.039}]}, "magnetoresistance": {"about": "The rise of the resistivity in a field, in % and to no finer than 0.001, for equal paths. It depends only on the field times the path. A mean is over fields and currents along x, y and z. These values have no lab check.", "transverse_mean": {"r²SCAN": {"100 T nm": 2.1, "1000 T nm": 46.0}, "PBEsol": {"100 T nm": 2.0, "1000 T nm": 45.0}, "LAK": {"100 T nm": 2.2, "1000 T nm": 46.0}, "HSE06": {"100 T nm": 2.0, "1000 T nm": 43.0}, "r²SCAN with spin–orbit coupling": {"100 T nm": 1.7, "1000 T nm": 40.0}}, "longitudinal_mean": {"r²SCAN": {"100 T nm": 0.96, "1000 T nm": 15.0}, "PBEsol": {"100 T nm": 0.93, "1000 T nm": 16.0}, "LAK": {"100 T nm": 1.0, "1000 T nm": 16.0}, "HSE06": {"100 T nm": 0.82, "1000 T nm": 13.0}, "r²SCAN with spin–orbit coupling": {"100 T nm": 0.82, "1000 T nm": 14.0}}, "in_r²SCAN_at_100_T_nm": {"field along x": {"current along x": 1.1, "current along y": 2.4, "current along z": 2.3}, "field along y": {"current along x": 2.4, "current along y": 1.1, "current along z": 2.3}, "field along z": {"current along x": 1.5, "current along y": 1.5, "current along z": 0.59}}}, "Fermi_surface": {"r²SCAN": {"rho_lambda_1e-16_ohm_m2": {"along a": 20.9, "along c": 12.0, "mean": 16.8}, "mean_speed_1e5_m_s": 2.99, "ballistic_conductance_1e15_S_m2": {"(0001)": 0.519, "(10-10)": 0.365, "(11-20)": 0.369, "(10-11)": 0.513}}, "PBEsol": {"rho_lambda_1e-16_ohm_m2": {"along a": 20.5, "along c": 11.9, "mean": 16.5}, "mean_speed_1e5_m_s": 2.84, "ballistic_conductance_1e15_S_m2": {"(0001)": 0.532, "(10-10)": 0.376, "(11-20)": 0.378, "(10-11)": 0.523}}, "LAK": {"rho_lambda_1e-16_ohm_m2": {"along a": 21.5, "along c": 12.1, "mean": 17.1}, "mean_speed_1e5_m_s": 3.07, "ballistic_conductance_1e15_S_m2": {"(0001)": 0.515, "(10-10)": 0.357, "(11-20)": 0.361, "(10-11)": 0.508}}, "HSE06": {"rho_lambda_1e-16_ohm_m2": {"along a": 22.0, "along c": 12.4, "mean": 17.5}, "mean_speed_1e5_m_s": 3.47, "ballistic_conductance_1e15_S_m2": {"(0001)": 0.5, "(10-10)": 0.347, "(11-20)": 0.352, "(10-11)": 0.495}}, "r²SCAN with spin–orbit coupling": {"rho_lambda_1e-16_ohm_m2": {"along a": 22.5, "along c": 13.0, "mean": 18.1}, "mean_speed_1e5_m_s": 2.74, "ballistic_conductance_1e15_S_m2": {"(0001)": 0.486, "(10-10)": 0.342, "(11-20)": 0.346, "(10-11)": 0.477}}}, "at_0_K": {"Hall_coefficient_1e-10_m3_C": {"r²SCAN": {"equal_mean_free_paths": {"field along a": 1.75, "field along c": -0.499, "mean": 1.0}, "equal_relaxation_times": {"field along a": -2.48, "field along c": -2.43, "mean": -2.46}}}, "largest_change_of_a_component_with_finer_meshes_and_sheets_in_r²SCAN": {"equal_mean_free_paths": {"1e-10_m3_C": 0.11, "percent_of_the_largest_component": 6.4}, "equal_relaxation_times": {"1e-10_m3_C": 0.013, "percent_of_the_largest_component": 0.5}}}, "copper_calculated_likewise": {"Hall_coefficient_at_295_K_1e-10_m3_C": {"with_the_phonons'_scattering": {"r²SCAN": -0.399, "PBEsol": -0.389, "RPBE": -0.477}, "equal_mean_free_paths": {"r²SCAN": -0.357, "PBEsol": -0.358, "LAK": -0.35, "HSE06": -0.375}, "equal_relaxation_times": {"r²SCAN": -0.452, "PBEsol": -0.453, "LAK": -0.444, "HSE06": -0.472}}, "transverse_magnetoresistance_at_100_T_nm_percent": {"r²SCAN": 0.027, "PBEsol": 0.027, "LAK": 0.027, "HSE06": 0.028}}, "structure_in_r²SCAN": {"conventional_cell": {"lengths_A": [6.8297, 6.8297, 3.2834], "angles_deg": [90.0, 90.0, 120.0]}, "primitive_vectors_A": [[6.8297, 0.0, 0.0], [-3.4149, 5.9147, 0.0], [0.0, 0.0, 3.2834]], "fractional_sites": [["Ta", 0.4009, 0.0, 0.0], ["Ta", 0.0, 0.4009, 0.0], ["Ta", 0.5991, 0.5991, 0.0], ["Re", 0.7404, 0.0, 0.5], ["Re", 0.0, 0.7404, 0.5], ["Re", 0.2596, 0.2596, 0.5], ["Si", 0.0, 0.0, 0.0], ["Si", 0.3333, 0.6667, 0.5], ["Si", 0.6667, 0.3333, 0.5]]}, "notes_on_the_results": {"doubts": ["In HSE06 the program warned of a possible lower state, with a gap or unpaired spins, though true metals can get that warning too. None was searched for.", "The mean Hall coefficient's sign depends on the scattering: r²SCAN's for equal paths is the opposite of that for equal times, and so may be wrong.", "At 0 K, finer settings move r²SCAN's Hall tensor for equal paths by over 5% of its largest component.", "In r²SCAN its bands' parts of the mean Hall coefficient for equal paths nearly cancel, so unequal scattering could change even its sign."]}, "run_times": ["r²SCAN relaxation of the crystal, with a search for lower electronic states, in our DFT code (9 atoms): 149 s on 32 vCPUs (Intel Xeon).", "r²SCAN Fermi sheets at 295 K, with their orbits in a magnetic field, in our DFT code (9 atoms): 415 s on 16 vCPUs (AMD EPYC).", "r²SCAN Fermi sheets at 0 K, with their orbits in a magnetic field, in our DFT code, 2 runs (9 atoms): 53 to 118 s each on 16 vCPUs (AMD EPYC, Intel Xeon).", "PBEsol Fermi sheets at 295 K, with their orbits in a magnetic field, in our DFT code (9 atoms): 287 s on 16 vCPUs (Intel Xeon).", "LAK Fermi sheets at 295 K, with their orbits in a magnetic field, in our DFT code (9 atoms): 609 s on 16 vCPUs (Intel Xeon).", "HSE06 Fermi sheets at 295 K, with their orbits in a magnetic field, in our DFT code (9 atoms): 363 s on 16 vCPUs (Intel Xeon).", "r²SCAN with spin–orbit coupling Fermi sheets at 295 K, with their orbits in a magnetic field, in our DFT code, in which at least one calculation stopped for want of memory: 971 s on 16 vCPUs (Intel Xeon).", "r²SCAN with spin–orbit coupling Fermi sheets at 295 K, with their orbits in a magnetic field, in our DFT code (9 atoms): 97 s on 16 vCPUs (Intel Xeon).", "r²SCAN with spin–orbit coupling Fermi sheets at 295 K, for the sum over their triangles, in our DFT code, 2 runs (9 atoms): 973 to 1,286 s each on 16 vCPUs (Intel Xeon)."]}